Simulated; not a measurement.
{"formula": "Ge", "space_group": "Fd-3m", "property": "the optical frequencies, with the atoms that move in each", "method": {"name": "lattice dynamics at Γ, starting from the crystal as relaxed in PBE0", "program": "our DFT code", "run_in": "PBE0", "as_run": ["Our DFT code calculated the vibrations at Γ by perturbation theory in PBE0, for the relaxed crystal."], "in_general": "The harmonic frequencies at the zone centre of the primitive cell are calculated in the ground state's own method and magnetic order, for a metal or an insulator. They leave out the longitudinal shift, anharmonicity and the rest of the zone, so they can't show that a crystal is stable. Against 15 or more crystals' measurements, r²SCAN's and HSE06's highest frequency was typically 2 or 3% off, more if soft. Our DFT code gives the force constants, or VASP the forces on displaced atoms, from which our own scripts take them. The scripts impose the crystal's symmetry and the acoustic sum rule, and find the modes."}, "notes": ["Our DFT code calculated the vibrations at Γ by perturbation theory in PBE0, for the relaxed crystal."], "structure": {"origin_choice": 2, "cell": {"a": 5.677}, "sites": [["Ge", "8a", 0.125, 0.125, 0.125]], "relaxed_in": "PBE0", "starting_structure": "a measured one from the Crystallography Open Database"}, "values": {"lowest_optical_vibration_at_Γ_in_cm⁻¹": 305, "highest_vibration_at_Γ_without_the_longitudinal_shift_in_cm⁻¹": 305}, "notes_on_the_results": {"notes": ["Optical vibrations at Γ in cm⁻¹: 305 (×3).", "The root mean square of all the frequencies at Γ, with the three acoustic ones as zero, is 216 cm⁻¹."]}, "run_times": {"this_calculation": ["Our DFT code, PBE0 DFPT Γ-point phonons with their ground state (2 atoms, 9×9×9 k-mesh): 38 s on 16 vCPUs (Intel Xeon)."]}}